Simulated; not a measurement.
{"formula": "MgBeTe2", "space_group": "I-42d", "property": "phonon spectrum", "method": {"name": "harmonic phonons by finite displacements in r²SCAN+rVV10", "program": "The DFT code for the forces and phonopy 4.13 for the interpolation, with our own scripts for the force constants and sums", "known_error": "In our tests of r²SCAN on insulators without moments, the highest optical frequency at Γ, without any longitudinal shift, was typically 1.3% from the measured one (91 crystals) and the entropy at 298 K 1.2% (62), with nine in ten within about 6 and 4%, but one soft polar mode was 30% too low."}, "notes": ["The force constants are from frozen waves at 4 distinct wavevectors, on a superlattice that is at least 12 Å across.", "The LO–TO splitting is from Born charges and ε∞ found by perturbation theory with r²SCAN.", "The sums over the modes are given whether or not the crystal survives to each temperature, and leave out anharmonicity and thermal expansion.", "An instability between the calculated wavevectors could be missed, as could a weak one to a uniform strain.", "The Debye temperature is that of a Debye spectrum with the same mean frequency, and can lie far from the usual one, which rests on the sound waves.", "The dispersion's lines are in the reciprocal axes of the conventional cell, and run from Γ up to the wave that doubles the primitive cell. A point with * is interpolated, which is least sure for the lowest branches, and can make a real mode imaginary. At ζ = 0 the longitudinal modes have their shift for that direction.", "Wavevectors q are in the reciprocal axes of the conventional cell.", "The values leave out spin–orbit coupling.", "The remaining notes are on the crystal's structure and ground state.", "The gap in r²SCAN+rVV10 is typically 20 to 30% too narrow, by our tests.", "With spin–orbit coupling a gap in r²SCAN+rVV10 is usually too narrow, so it needn't be nearer the real one than the gap without."], "structure": {"cell": {"a": 6.129, "c": 11.684}, "sites": [["Mg", "4a", 0, 0, 0], ["Be", "4b", 0, 0, 0.5], ["Te", "8d", 0.294, 0.25, 0.125]], "relaxed_in": "r²SCAN+rVV10", "starting_structure": "a calculated one, made by putting other elements into a structure from the Materials Project or the Crystallography Open Database and relaxing it with the learned potential PET-OMat"}, "values": {"has_imaginary_modes": false, "highest_frequency_cm-1": 464, "optical_frequencies_at_gamma_cm-1": [68, 68, 98, 100, 102, 102, 125, 128, 141, 232, 248, 256, 256, 262, 262, 394, 394, 402, 430, 430, 456], "frequencies_at_zone_boundary_cm-1": {"q = (1/2, 0, 1/2)": [51, 56, 67, 69, 82, 85, 98, 105, 105, 111, 117, 136, 232, 240, 254, 260, 266, 280, 389, 404, 420, 429, 433, 455], "q = (1/2, 1/2, 0)": [52, 52, 53, 53, 65, 65, 92, 92, 120, 120, 140, 140, 241, 241, 262, 262, 267, 267, 404, 404, 426, 426, 446, 446], "q = (0, 0, 1)": [53, 53, 63, 63, 77, 77, 82, 82, 99, 99, 142, 142, 245, 245, 249, 249, 270, 270, 382, 382, 446, 446, 464, 464]}, "dispersion_cm-1": {"(ζ, 0, 0)": {"ζ = 0": [0, 0, 0, 68, 68, 98, 100, 102, 103, 125, 128, 141, 232, 248, 256, 257, 262, 283, 394, 400, 402, 430, 453, 456], "ζ = 1/4*": [31, 34, 53, 69, 71, 91, 95, 102, 104, 121, 128, 138, 231, 244, 255, 260, 262, 283, 393, 400, 406, 430, 446, 453], "ζ = 1/2*": [51, 59, 61, 68, 89, 90, 94, 99, 102, 112, 123, 133, 232, 240, 254, 260, 265, 282, 389, 404, 422, 424, 435, 456], "ζ = 3/4*": [55, 60, 64, 70, 72, 82, 84, 89, 105, 109, 132, 137, 239, 242, 251, 255, 269, 276, 384, 394, 433, 435, 452, 461], "ζ = 1": [53, 53, 63, 63, 77, 77, 82, 82, 99, 99, 142, 142, 245, 245, 249, 249, 270, 270, 382, 382, 446, 446, 464, 464]}, "(ζ, ζ, 0)": {"ζ = 0": [0, 0, 0, 68, 68, 98, 100, 102, 103, 125, 128, 141, 232, 248, 256, 257, 262, 283, 394, 400, 402, 430, 453, 456], "ζ = 1/8*": [21, 25, 39, 67, 71, 92, 97, 103, 103, 124, 129, 140, 232, 246, 257, 257, 264, 282, 394, 401, 403, 432, 451, 451], "ζ = 1/4*": [39, 49, 60, 67, 72, 85, 89, 93, 103, 124, 134, 137, 233, 243, 258, 258, 266, 278, 395, 403, 411, 434, 444, 446], "ζ = 3/8*": [52, 53, 57, 61, 68, 73, 80, 103, 104, 125, 138, 139, 237, 242, 260, 261, 267, 271, 398, 407, 420, 432, 443, 446], "ζ = 1/2": [52, 52, 53, 53, 65, 65, 92, 92, 120, 120, 140, 140, 241, 241, 262, 262, 267, 267, 404, 404, 426, 426, 446, 446]}, "(0, 0, ζ)": {"ζ = 0": [0, 0, 0, 68, 68, 99, 100, 102, 102, 125, 128, 141, 246, 248, 256, 256, 262, 262, 394, 394, 430, 430, 439, 456], "ζ = 1/4*": [16, 16, 27, 68, 68, 96, 96, 100, 100, 127, 131, 140, 246, 248, 254, 254, 264, 264, 391, 391, 436, 436, 440, 455], "ζ = 1/2*": [32, 32, 52, 66, 66, 87, 89, 94, 94, 126, 136, 139, 245, 247, 251, 251, 267, 267, 386, 386, 441, 449, 449, 453], "ζ = 3/4*": [46, 46, 64, 64, 73, 80, 86, 87, 87, 115, 140, 141, 245, 246, 250, 250, 269, 269, 383, 383, 443, 449, 459, 459], "ζ = 1": [53, 53, 63, 63, 77, 77, 82, 82, 99, 99, 142, 142, 245, 245, 249, 249, 270, 270, 382, 382, 446, 446, 464, 464]}}, "density_of_states": {"bin_width_cm-1": 25, "percent_of_modes": [0, 4, 15, 14, 8, 8, 0, 0, 0, 8, 14, 3, 0, 0, 0, 5, 7, 10, 3]}, "mean_frequency_cm-1": 214, "mean_frequency_by_element_cm-1": {"Mg": 234, "Be": 409, "Te": 106}, "debye_temperature_of_the_mean_frequency_K": 410, "widest_gap_cm-1": 99, "branch_groups": [{"branches": 12, "range_cm-1": [0, 142], "kinetic_energy_percent": {"Te": 91}}, {"branches": 6, "range_cm-1": [230, 283], "kinetic_energy_percent": {"Mg": 85, "Te": 14}}, {"branches": 6, "range_cm-1": [382, 464], "kinetic_energy_percent": {"Be": 95}}], "zero_point_energy_meV_per_atom": 39.8, "vibrational_free_energy_meV_per_atom": {"50 K": 39, "100 K": 35, "200 K": 16, "298 K": -13, "600 K": -142, "1000 K": -371}, "vibrational_entropy_J_per_K_mol_atoms": {"50 K": 4.7, "100 K": 12.1, "200 K": 23.7, "298 K": 32.2, "600 K": 48.5, "1000 K": 61.0}, "isochoric_heat_capacity_J_per_K_mol_atoms": {"50 K": 7.8, "100 K": 13.6, "200 K": 19.8, "298 K": 22.2, "600 K": 24.2, "1000 K": 24.7}, "isochoric_specific_heat_at_298_K_J_per_g_K": 0.308, "mean_on_site_force_constant_N_per_m": {"Mg": 85, "Be": 92, "Te": 116}, "rms_displacement_along_one_axis_at_298_K_Å": {"Mg": 0.122, "Be": 0.115, "Te": 0.103}, "rms_displacement_along_one_axis_at_0_K_Å": {"Mg": 0.061, "Be": 0.073, "Te": 0.04}, "rms_displacement_by_axis_at_298_K_Å": {"Mg": {"c": 0.13, "perpendicular to c": 0.117}, "Be": {"c": 0.114, "perpendicular to c": 0.115}, "Te": {"c": 0.106, "perpendicular to c": 0.102}}}, "ground_state": {"method": "r²SCAN+rVV10", "program": "dft", "energy_above_hull_meV_per_atom": 38, "magnetic_order": "none"}, "notes_on_the_results": {"notes": ["The optical frequencies at Γ are without the shift of the longitudinal modes, which takes none above the highest.", "The zone's boundary is listed only where a wave doubles the cell. The softest mode there has 91% of its kinetic energy on Te. Te moves furthest."]}, "run_times": {"this_property": ["r²SCAN+rVV10 single point (8 atoms, 128 k-points): 17 s on 4 vCPUs (AMD EPYC).", "r²SCAN+rVV10 single point, 31 runs: from 9 s (8 atoms, 128 k-points) to 31 s (16 atoms, 64 k-points) on 16 vCPUs (AMD EPYC), summing to 8.3 min.", "r²SCAN DFPT permittivity and Born charges with their ground state (8 atoms, 75 k-points, further k-points of its own for the field's response): 8 s on 16 vCPUs (AMD EPYC).", "phonopy, phonon spectrum and thermal properties from given force constants (8 atoms): 3 s on 4 vCPUs (AMD EPYC).", "phonopy, phonon density of states from given force constants (8 atoms): 2 s on 4 vCPUs (AMD EPYC).", "phonopy, phonon dispersion from given force constants (8 atoms): 2 s on 4 vCPUs (AMD EPYC).", "Together these used 2.3 vCPU-hours."]}}